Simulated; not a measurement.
{"formula": "TbVO4", "space_group": "I4_1/amd", "property": "a first look at the mean thermal expansion and, from orthorhombic up, each axis's", "method": {"name": "quasi-harmonic phonons in a learned potential, starting from the crystal as relaxed in r²SCAN", "program": "the learned potential PET-OMat", "settings": {"potential": "PET-OMat"}, "run_in": "PET-OMat", "in_general": "The potential, not DFT, relaxes the crystal, whose phonons are calculated with it pulled and pushed. Grüneisen's relation gives the expansion, at the volume of 0 K. A potential's phonons can change erratically with strain. Which axis expands most is often wrong. The potential gives the forces and stresses. Our own scripts relax the crystal and take its compliance and force constants by finite differences, phonopy interpolates those, and the scripts sum over the modes.", "caveats": ["Our PAW files hold the 4f electrons of Tb in the core, as those of a trivalent ion, so its 4f moments and levels are left out unless a method treats that shell by name."]}, "values": {"mean_linear_thermal_expansion_at_300_K_by_a_learned_potential_in_10⁻⁶/K": null, "mean_linear_thermal_expansion_from_300_to_1000_K_by_a_learned_potential_in_10⁻⁶/K": null, "mean_Grüneisen_parameter_at_300_K_by_a_learned_potential": null, "thermal_pressure_coefficient_at_300_K_by_a_learned_potential_in_MPa/K": null, "Reuss_bulk_modulus_at_300_K_by_a_learned_potential_in_GPa": null, "heat_capacity_at_constant_pressure_at_300_K_by_a_learned_potential_in_J/(K·mol_of_atoms)": null, "thermal_expansion_along_a_at_300_K_by_a_learned_potential_in_10⁻⁶/K": null, "thermal_expansion_along_b_at_300_K_by_a_learned_potential_in_10⁻⁶/K": null, "thermal_expansion_along_c_at_300_K_by_a_learned_potential_in_10⁻⁶/K": null}, "structure": {"origin_choice": 2, "cell": {"a": 7.157, "c": 6.291}, "sites": [["Tb", "4a", 0, 0.75, 0.125], ["V", "4b", 0, 0.25, 0.375], ["O", "16h", 0, 0.0667, 0.2015]], "relaxed_in": "r²SCAN", "starting_structure": "a measured one from the Crystallography Open Database"}, "notes_on_the_results": {"notes": ["Thermal expansion, quasi-harmonic to first order, in the learned potential PET-OMat, which learned PBE. The potential itself relaxed the crystal, to 13.90 Å³ per atom, and every value here is for that structure, which DFT didn't relax. The expansion isn't settled, since some modes change so steeply with strain that the approximation fails by 300 K, as it does near a soft mode or in a very anharmonic crystal. Taken at face value it gives a mean linear coefficient of 3.2 × 10⁻⁶/K. The numbers that follow may be far off, and aren't counted as results. The phonons are on a dense mesh, with the crystal pulled and pushed a little. The axes are those of its cell in I4_1/amd, with a = 7.24 and c = 6.37 Å. The values along them are very unsure: the length of our pulls alone can part two equivalent directions by 10 × 10⁻⁶/K, as it did when hcp Zr was treated as orthorhombic. It leaves out electrons, spins, defects, melting and other changes of phase, and any anharmonicity beyond the modes' shift with strain. PET-OMat learned the oxides and fluorides of V with a Hubbard U.", "At 300 K the mean linear coefficient is 3.2 × 10⁻⁶/K: −0.3 across c and 10.4 along c. The mean coefficient is 0.9 at 100 K, 2.4 at 200 K, 3.7 at 400 K, 4.1 at 500 K, 4.4 at 700 K, 4.6 at 1000 K and 4.7 at 1300 K, and averages 4.2 from 300 to 1000 K. The modes and the stiffness are kept as at 0 K, so a real crystal's coefficient usually rises further when hot.", "At 300 K the coefficient is the mean Grüneisen parameter, 0.53, times the heat capacity, 2.25 J/(K cm³), over three times the bulk modulus, 122.3 GPa by Reuss's bound, all at the volume that zero-point motion gives at 0 K. The first two multiply to the thermal pressure coefficient, by which the pressure rises at fixed volume: 1.19 MPa/K.", "The lowest third of the modes, at 130 cm⁻¹ on average and with 46% of their kinetic energy on Tb, have a Grüneisen parameter of 0.06, and add 0.2 × 10⁻⁶/K to the mean coefficient. For the middle third (273 cm⁻¹, 81% on O) those are 0.89 and 2.1, and for the highest (688 cm⁻¹, 80% on O) 0.82 and 1.0.", "Modes with a negative Grüneisen parameter, which stiffen as the crystal swells, take 2.5 × 10⁻⁶/K from the mean coefficient, which is 43% of what the rest adds. They lie at 88 cm⁻¹ on average, with 46% of their kinetic energy on O.", "If the cell were held, the thermal pressure would grow by 0.75 across c and 2.89 along c, in MPa/K. The compliances that turn that into strain, at the volume of 0 K, are S₁₁ + S₁₂ = 4.55, S₁₃ = −1.29 and S₃₃ = 4.25 per TPa.", "Zero-point motion changes the static crystal's volume by +0.50%, and warming to 300 K by a further +0.13%. That takes the bulk modulus from the static crystal's 124.8 GPa to 122.0. The heat capacity at 300 K is 19.0 J/(K·mol of atoms) at constant volume, and 19.0 at constant pressure."]}, "run_times": {"this_calculation": ["The learned potential PET-OMat, relaxation (12 atoms): 15 s on 4 vCPUs (AMD EPYC).", "The learned potential PET-OMat, relaxation, and quasi-harmonic phonons in supercells (12-atom unit cell): 2.1 min on 4 vCPUs (AMD EPYC).", "Together these used 9.3 vCPU-minutes."]}}